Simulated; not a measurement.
{"formula": "TbPO4", "space_group": "I4_1/amd", "property": "the optical frequencies, with the atoms that move in each", "method": {"name": "lattice dynamics at Γ, starting from the crystal as relaxed in PBE", "program": "our DFT code", "run_in": "PBE", "as_run": ["Our DFT code calculated the vibrations at Γ by perturbation theory in PBE, for the relaxed crystal."], "in_general": "The harmonic frequencies at the zone centre of the primitive cell are calculated in the ground state's own method and magnetic order, for a metal or an insulator. They leave out the longitudinal shift, anharmonicity and the rest of the zone, so they can't show that a crystal is stable. Against 15 or more crystals' measurements, r²SCAN's and HSE06's highest frequency was typically 2 or 3% off, more if soft. Our DFT code gives the force constants, or VASP the forces on displaced atoms, from which our own scripts take them. The scripts impose the crystal's symmetry and the acoustic sum rule, and find the modes.", "caveats": ["Our PAW files hold the 4f electrons of Tb in the core, as those of a trivalent ion, so its 4f moments and levels are left out unless a method treats that shell by name."]}, "notes": ["Our DFT code calculated the vibrations at Γ by perturbation theory in PBE, for the relaxed crystal."], "structure": {"origin_choice": 2, "cell": {"a": 7.005, "c": 6.081}, "sites": [["Tb", "4a", 0, 0.75, 0.125], ["P", "4b", 0, 0.25, 0.375], ["O", "16h", 0, 0.0763, 0.2153]], "relaxed_in": "PBE", "starting_structure": "a measured one from the Crystallography Open Database"}, "values": {"lowest_optical_vibration_at_Γ_in_cm⁻¹": 119, "highest_vibration_at_Γ_without_the_longitudinal_shift_in_cm⁻¹": 1008}, "notes_on_the_results": {"notes": ["Optical vibrations at Γ in cm⁻¹, each with the element that has the largest share of its kinetic energy: 119 (100% O), 126 (×2, 76% Tb), 136 (93% Tb), 178 (×2, 71% O), 183 (×2, 48% O), 218 (100% O), 257 (54% O), 275 (×2, 76% O), 287 (66% O), 312 (100% O), 316 (×2, 96% O), 392 (100% O), 464 (100% O), 492 (×2, 73% O), 529 (100% O), 545 (×2, 79% O), 598 (67% O), 619 (71% O), 934 (100% O), 941 (×2, 58% O), 946 (100% O), 969 (×2, 58% O), 1008 (54% O), 1008 (59% O). In a polar crystal these are the transverse frequencies.", "Each element's frequency in cm⁻¹, if one of its atoms moved in every primitive cell, all in step, with the other atoms held, as a root mean square over sites and directions: Tb 147, P 703 and O 565. The root mean square of all the frequencies at Γ, with the three acoustic ones as zero, is 547 cm⁻¹."]}, "run_times": {"this_calculation": ["Our DFT code, PBE DFPT Γ-point phonons with their ground state (12 atoms, 4×4×4 k-mesh): 71 s on 4 vCPUs (Intel Xeon)."]}}